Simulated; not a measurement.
{"formula": "C16H12BF4FeNO2", "space_group": "P-1", "property": "electric field gradients and quadrupole couplings", "method": {"name": "r²SCAN+rVV10", "program": "dft", "known_error": "In our tests on 74 crystals, 83 quadrupole couplings of various elements lay typically 10% from the measured ones, and within 25% four times in five, though small ones can be far off."}, "notes": ["The gradients are for atoms at rest. Vzz is the tensor's principal value of largest size. A coupling is the size of eQVzz/h, for the isotope's tabulated quadrupole moment Q (Stone, IAEA, INDC(NDS)-0833, 2021). A site's number counts its element's sites in the structure's order.", "Our tests had no ²H, and no ¹⁴N in a molecule. Where water or a CH₃, NH₃ or NH₄ group turns, a measured coupling is an average, and can be far smaller.", "The remaining notes are on the crystal's structure and ground state.", "In a crystal of molecules, the gap in r²SCAN+rVV10 was typically 35 to 45% narrower than by G₀W₀ in our tests."], "caution": "Some of these results are doubtful; see the notes after them.", "structure": {"cell": {"a": 7.7, "b": 9.153, "c": 10.698, "alpha": 89.27, "beta": 78.52, "gamma": 82.22}, "sites": [["N", "2i", 0.2109, 0.1505, 0.2897], ["H", "2i", 0.0457, 0.8422, 0.6018], ["H", "2i", 0.0734, 0.7557, 0.0706], ["H", "2i", 0.0453, 0.1655, 0.6043], ["H", "2i", 0.1497, 0.5092, 0.3217], ["H", "2i", 0.16, 0.4532, 0.554], ["H", "2i", 0.2836, 0.2496, 0.8815], ["H", "2i", 0.3689, 0.3797, 0.0782], ["H", "2i", 0.3595, 0.6356, 0.8564], ["H", "2i", 0.372, 0.1691, 0.6084], ["H", "2i", 0.4117, 0.5161, 0.6434], ["H", "2i", 0.4128, 0.8384, 0.5996], ["H", "2i", 0.4753, 0.1436, 0.1999], ["Fe", "2i", 0.1228, 0.1673, 0.1278], ["B", "2i", 0.3435, 0.7351, 0.2635], ["C", "2i", 0.0021, 0.2864, 0.9927], ["C", "2i", 0.0408, 0.4751, 0.2839], ["C", "2i", 0.049, 0.941, 0.8218], ["C", "2i", 0.074, 0.4067, 0.1622], ["C", "2i", 0.0719, 0.6385, 0.8868], ["C", "2i", 0.0943, 0.155, 0.4018], ["C", "2i", 0.1466, 0.1599, 0.5178], ["C", "2i", 0.132, 0.5029, 0.6484], ["C", "2i", 0.1893, 0.2932, 0.9657], ["C", "2i", 0.2364, 0.3591, 0.0715], ["C", "2i", 0.2492, 0.6089, 0.816], ["C", "2i", 0.2656, 0.0159, 0.053], ["C", "2i", 0.2769, 0.542, 0.6986], ["C", "2i", 0.326, 0.163, 0.5195], ["C", "2i", 0.3849, 0.1506, 0.2914], ["C", "2i", 0.4463, 0.1588, 0.4039], ["O", "2i", 0.1656, 0.0076, 0.7893], ["O", "2i", 0.3515, 0.915, 0.9998], ["F", "2i", 0.1779, 0.8096, 0.245], ["F", "2i", 0.3232, 0.6824, 0.3885], ["F", "2i", 0.3987, 0.618, 0.1755], ["F", "2i", 0.4706, 0.8339, 0.2444]], "relaxed_in": "r²SCAN+rVV10", "starting_structure": "a measured one from the Crystallography Open Database"}, "values": {"sites": {"N": {"Vzz_1e21_V_per_m2": -3.82, "asymmetry": 0.07, "isotope": "14N", "quadrupole_coupling_size_MHz": 1.89, "highest_NQR_line_MHz": 1.45}, "H1": {"Vzz_1e21_V_per_m2": 2.85, "asymmetry": 0.09, "isotope": "2H", "quadrupole_coupling_size_MHz": 0.197, "highest_NQR_line_MHz": 0.152}, "H2": {"Vzz_1e21_V_per_m2": 2.81, "asymmetry": 0.05, "isotope": "2H", "quadrupole_coupling_size_MHz": 0.194, "highest_NQR_line_MHz": 0.148}, "H3": {"Vzz_1e21_V_per_m2": 2.72, "asymmetry": 0.05, "isotope": "2H", "quadrupole_coupling_size_MHz": 0.188, "highest_NQR_line_MHz": 0.144}, "H4": {"Vzz_1e21_V_per_m2": 2.81, "asymmetry": 0.05, "isotope": "2H", "quadrupole_coupling_size_MHz": 0.194, "highest_NQR_line_MHz": 0.148}, "H5": {"Vzz_1e21_V_per_m2": 2.89, "asymmetry": 0.05, "isotope": "2H", "quadrupole_coupling_size_MHz": 0.2, "highest_NQR_line_MHz": 0.153}, "H6": {"Vzz_1e21_V_per_m2": 2.75, "asymmetry": 0.02, "isotope": "2H", "quadrupole_coupling_size_MHz": 0.19, "highest_NQR_line_MHz": 0.143}, "H7": {"Vzz_1e21_V_per_m2": 2.97, "asymmetry": 0.04, "isotope": "2H", "quadrupole_coupling_size_MHz": 0.205, "highest_NQR_line_MHz": 0.156}, "H8": {"Vzz_1e21_V_per_m2": 2.93, "asymmetry": 0.06, "isotope": "2H", "quadrupole_coupling_size_MHz": 0.203, "highest_NQR_line_MHz": 0.155}, "H9": {"Vzz_1e21_V_per_m2": 2.71, "asymmetry": 0.03, "isotope": "2H", "quadrupole_coupling_size_MHz": 0.188, "highest_NQR_line_MHz": 0.142}, "H10": {"Vzz_1e21_V_per_m2": 2.82, "asymmetry": 0.06, "isotope": "2H", "quadrupole_coupling_size_MHz": 0.195, "highest_NQR_line_MHz": 0.149}, "H11": {"Vzz_1e21_V_per_m2": 2.9, "asymmetry": 0.05, "isotope": "2H", "quadrupole_coupling_size_MHz": 0.201, "highest_NQR_line_MHz": 0.153}, "H12": {"Vzz_1e21_V_per_m2": 2.84, "asymmetry": 0.08, "isotope": "2H", "quadrupole_coupling_size_MHz": 0.196, "highest_NQR_line_MHz": 0.151}, "Fe": {"Vzz_1e21_V_per_m2": 8.0, "asymmetry": 0.61}, "B": {"Vzz_1e21_V_per_m2": 0.102, "asymmetry": 0.83, "Vzz_axis": "towards a neighbouring F", "isotope": "11B", "quadrupole_coupling_size_MHz": 0.1, "highest_NQR_line_MHz": 0.055}, "C1": {"Vzz_1e21_V_per_m2": 2.62, "asymmetry": 0.46}, "C2": {"Vzz_1e21_V_per_m2": 2.85, "asymmetry": 0.38}, "C3": {"Vzz_1e21_V_per_m2": -6.67, "asymmetry": 0.12}, "C4": {"Vzz_1e21_V_per_m2": 2.91, "asymmetry": 0.3}, "C5": {"Vzz_1e21_V_per_m2": 3.12, "asymmetry": 0.22}, "C6": {"Vzz_1e21_V_per_m2": -2.8, "asymmetry": 0.9}, "C7": {"Vzz_1e21_V_per_m2": 3.31, "asymmetry": 0.18}, "C8": {"Vzz_1e21_V_per_m2": 3.35, "asymmetry": 0.14}, "C9": {"Vzz_1e21_V_per_m2": 3.95, "asymmetry": 0.33}, "C10": {"Vzz_1e21_V_per_m2": 2.23, "asymmetry": 0.44}, "C11": {"Vzz_1e21_V_per_m2": 2.63, "asymmetry": 0.41}, "C12": {"Vzz_1e21_V_per_m2": -6.5, "asymmetry": 0.12}, "C13": {"Vzz_1e21_V_per_m2": 3.36, "asymmetry": 0.14}, "C14": {"Vzz_1e21_V_per_m2": 4.27, "asymmetry": 0.09}, "C15": {"Vzz_1e21_V_per_m2": -2.96, "asymmetry": 0.91}, "C16": {"Vzz_1e21_V_per_m2": 3.05, "asymmetry": 0.12}, "O1": {"Vzz_1e21_V_per_m2": -1.25, "asymmetry": 0.68, "isotope": "17O", "quadrupole_coupling_size_MHz": 0.774, "highest_NQR_line_MHz": 0.216}, "O2": {"Vzz_1e21_V_per_m2": 0.58, "asymmetry": 0.93, "isotope": "17O", "quadrupole_coupling_size_MHz": 0.361, "highest_NQR_line_MHz": 0.096}, "F1": {"Vzz_1e21_V_per_m2": 14.2, "asymmetry": 0.01}, "F2": {"Vzz_1e21_V_per_m2": 14.2, "asymmetry": 0.02}, "F3": {"Vzz_1e21_V_per_m2": 14.4, "asymmetry": 0.03}, "F4": {"Vzz_1e21_V_per_m2": 14.1, "asymmetry": 0.03}}}, "ground_state": {"method": "r²SCAN+rVV10", "program": "dft", "energy_above_hull_meV_per_atom": 219, "magnetic_order": "none"}, "notes_on_the_results": {"notes": ["By Löwdin's projections, B's p orbital along the axis of Vzz holds 0.51 electrons, and the two across it 0.51 each on average. These counts move charge from anions to cations, so they compare only between sites with like neighbours, and to about 0.03 electron. In our tests an imbalance of under 0.2 electron followed the gradient poorly.", "Where the asymmetry is near 1, Vzz's sign and axis say little.", "The remaining notes are on the crystal's structure and ground state.", "Its volume ends 9% smaller than in the measured structure from which it began. The calculation leaves out thermal and zero-point expansion."]}, "run_times": {"this_property": ["r²SCAN+rVV10 single point with electric field gradients (74 atoms, 60 k-points): 22 s on 16 vCPUs (AMD EPYC).", "r²SCAN+rVV10 single point (74 atoms, 60 k-points): 47 s on 16 vCPUs (AMD EPYC).", "Together these used 18 vCPU-minutes."]}}